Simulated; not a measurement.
{"material": "amorphous Si₅₁B₂₅Zn₂₄ oxide", "nominal_atomic_percent": {"B": 9.49, "O": 62.05, "Si": 19.35, "Zn": 9.11}, "how_its_cells_were_made": "The learned potential PET-MAD-S 1.6 cooled 6 melts of about 101 atoms (starting temperature 4100 to 4400 K) at 110 to 120 K/ps, with its pressure corrected to DFT's, to 45% of their starting temperature, and then to 300 K in a few ps. VASP, in r²SCAN+rVV10 without spin, then relaxed each glass's atoms and volume at 0 K. Springs kept the hot anions from pairing. So fast a quench leaves more disorder than a real glass has, and the composition may really crystallise or unmix.", "cell": "Number 2 of 6. One cell's values scatter about the glass's.", "atoms_in_the_cell": {"B": 10, "O": 64, "Si": 20, "Zn": 9}, "structure": {"method": "A learned potential's quench, last relaxed in r²SCAN+rVV10 by our DFT code.", "cubic_cell_side_angstrom": 11.551, "positions_angstrom": {"B": [[10.15, 5.17, 7.94], [7.38, 2.74, 10.13], [10.38, 8.69, 4.94], [0.68, 10.3, 11.08], [2.02, 0.46, 0.64], [11.2, 10.9, 4.23], [8.32, 0.62, 9.21], [7.67, 6.16, 5.44], [7.79, 0.43, 6.54], [9.81, 6.71, 6.19]], "O": [[8.6, 10.91, 9.85], [6.2, 2.64, 9.45], [5.63, 8.1, 6.91], [10.87, 4.19, 8.47], [9.12, 6.07, 11.33], [10.29, 5.51, 6.6], [7.59, 1.5, 5.71], [3.39, 5.77, 2.75], [0.64, 0.22, 4.4], [3.44, 3.1, 3.05], [10.71, 7.71, 5.86], [6.78, 0.86, 3.14], [4.06, 5.9, 6.99], [5.82, 5.02, 3.27], [2.04, 10.92, 6.53], [9.75, 9.51, 8.0], [7.62, 3.19, 3.75], [1.41, 8.99, 8.18], [7.63, 3.86, 10.87], [4.38, 3.34, 7.69], [1.24, 3.7, 10.72], [9.51, 8.54, 3.96], [2.82, 9.14, 2.69], [2.89, 1.35, 5.02], [2.58, 6.38, 9.89], [5.09, 10.5, 2.65], [5.3, 2.32, 4.77], [7.94, 4.96, 1.73], [0.69, 1.59, 6.62], [8.48, 7.02, 6.15], [4.41, 9.15, 0.52], [11.11, 9.84, 5.2], [8.15, 5.7, 4.26], [4.64, 6.55, 0.08], [3.27, 3.93, 5.45], [8.25, 1.68, 10.06], [11.47, 6.69, 9.99], [10.31, 10.88, 3.22], [2.89, 8.45, 6.1], [9.96, 3.62, 0.54], [4.65, 7.06, 4.63], [4.81, 7.58, 9.32], [11.15, 10.26, 10.16], [9.31, 8.29, 10.19], [4.85, 4.94, 9.66], [9.32, 6.01, 8.69], [6.48, 9.55, 8.91], [3.05, 11.31, 1.15], [6.68, 11.29, 0.67], [7.68, 10.72, 6.1], [7.72, 10.06, 2.8], [3.36, 4.12, 0.69], [5.52, 7.44, 2.29], [0.86, 11.53, 0.12], [6.77, 8.23, 0.07], [1.94, 4.47, 7.7], [8.15, 0.73, 7.88], [6.46, 5.82, 5.94], [1.21, 4.37, 2.27], [2.16, 1.82, 0.64], [1.49, 9.27, 11.26], [3.95, 9.8, 8.11], [3.64, 2.61, 10.1], [9.72, 9.0, 1.4]], "Si": [[3.79, 10.03, 1.77], [9.88, 6.73, 10.02], [2.79, 4.34, 2.22], [5.18, 8.77, 8.34], [3.38, 4.41, 6.98], [4.79, 3.38, 9.26], [4.84, 6.29, 3.18], [9.28, 9.68, 2.76], [6.8, 1.91, 4.34], [1.58, 0.69, 5.68], [6.56, 11.08, 2.25], [2.62, 3.06, 11.27], [8.7, 4.52, 0.36], [4.17, 6.32, 10.11], [7.39, 4.67, 3.22], [3.74, 2.65, 4.56], [5.14, 6.74, 6.16], [5.34, 7.84, 0.72], [9.77, 9.78, 9.61], [2.61, 9.56, 7.22]], "Zn": [[0.17, 3.84, 0.87], [8.5, 7.86, 0.64], [6.72, 10.1, 10.81], [1.49, 7.96, 9.97], [1.11, 5.11, 9.44], [0.51, 3.19, 7.4], [11.44, 9.32, 7.18], [3.14, 8.65, 4.35], [7.83, 9.52, 7.48]]}}, "density": {"method": "The volume that VASP's r²SCAN+rVV10 gave after the learned potential's quench.", "known_error": "It was 4% from the measured density (root mean square) in 45 oxide glasses and dense films.", "g_per_cm3": 2.46}, "thermal_conductivity": {"method": "Calculated by the harmonic theory of Allen and Feldman, in r²SCAN+rVV10 without spin, by our plane-wave PAW DFT code. That relaxed the cell's atoms again at its volume, to 0.003 eV/Å, and found its force constants by perturbation theory, at 500 eV and Γ. They were interpolated to 4×4×4 wavevectors, with the long-ranged forces of the Born charges. A mode's diffusivity sums its couplings to the others by the heat flux, and we gave that sum's delta function a Gaussian's standard deviation of 1.5 meV, which is four spacings of the lower half of the modes. The modes have Bose–Einstein statistics, and the structure is frozen at every temperature. Anharmonicity, the long free paths of sound waves, any electrons' heat and a film's interfaces are left out.", "known_error": "It usually reads low, and it failed its check on films. For about 55 bulk oxide glasses at room temperature, it gave a median 0.8 of the measured value, and 0.65 to 1.1 for eight in ten. About a quarter of those were measured as diffusivities, which we multiplied by our own heat capacities. For 19 oxide and nitride films the median was 0.8 too, but that range was 0.5 to 1.6, and it predicted the changes between one laboratory's films no better than assuming none. In–Zn and In–Ga–Zn oxides read 0.45 to 0.75, and no oxide of Hf or Zr could be checked. Other temperatures are nearly unchecked, and the cold values can be much lower still, as Si₃N₄'s was at 100 K.", "at_300_k_w_per_m_k": 0.633, "along_x_y_and_z_at_300_k_w_per_m_k": [0.55, 0.647, 0.703], "by_temperature_w_per_m_k": {"100 K": 0.349, "150 K": 0.458, "200 K": 0.534, "250 K": 0.59, "300 K": 0.633, "400 K": 0.694, "500 K": 0.733, "600 K": 0.759}}, "dielectric_response": {"method": "Perturbation theory in r²SCAN+rVV10 by our DFT code, on a shifted 2×2×2 mesh, with the ions' part from the harmonic modes at Γ. One soft mode can dominate that part in a cell.", "known_error": "These weren't themselves checked against measurements. In 356 oxide cells both constants were a median 2% above those of a method in VASP, whose static constant erred by about 25% against measured oxides. That one was 1.6 to 1.8 times too high for five of nine films with much La or Zr, and only 0.4 to 0.6 of the four highest measured constants, those of Nb₂O₅, SrTa₂O₆, LaLuO₃ and a bismuth borate.", "electronic_dielectric_constant": 2.24, "static_dielectric_constant": 4.64, "mean_born_charges_e": {"B": 2.22, "O": -1.62, "Si": 3.21, "Zn": 1.9}}, "run_times": ["r²SCAN+rVV10 relaxation, perturbation theory with a field and Allen–Feldman sums in our DFT code (103 atoms): 562 s on 16 vCPUs (AMD EPYC)."]}